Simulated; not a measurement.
{"formula": "CdTe", "space_group": "F-43m", "property": "the elastic constants, and the bulk, shear and Young's moduli", "method": {"name": "small strains, starting from the crystal as relaxed in SCAN", "program": "VASP 6.6.1", "run_in": "SCAN", "as_run": ["VASP strained the relaxed crystal, in SCAN."], "in_general": "The cell is strained slightly along each independent direction, its atoms are relaxed, and the elastic constants are read from the stresses, in the ground state's own method and magnetic order. The moduli are Hill's means for a dense polycrystal at 0 K. They say how a perfect crystal gives at first, and nothing of when it yields or breaks. Our DFT code, VASP or ABINIT gives the forces and stresses, and our own scripts fit the constants to them. Outside our DFT code they also relax the atoms, and they correct VASP's stress for its cutoff."}, "notes": ["VASP strained the relaxed crystal, in SCAN."], "values": {"bulk_modulus_in_GPa": 40, "shear_modulus_in_GPa": 15, "Young's_modulus_in_GPa": 39}, "structure": {"cell": {"a": 6.531}, "sites": [["Cd", "4a", 0, 0, 0], ["Te", "4c", 0.25, 0.25, 0.25]], "relaxed_in": "SCAN", "starting_structure": "a measured one from the Crystallography Open Database"}, "notes_on_the_results": {"notes": ["Elastic constants in GPa (atoms relaxed under strains of about 1%): C₁₁ = 52.2, C₁₂ = 34.2, C₄₄ = 20.4.", "A polycrystal, by Hill's mean: bulk modulus 40.2 GPa, shear modulus 14.7 GPa, Young's modulus 39.2 GPa, Poisson's ratio 0.34."]}, "run_times": {"this_calculation": ["The learned potential PET-OMat, finite-difference Hessian to precondition DFT's relaxation, 2 runs (2 atoms): 10 s each on 4 vCPUs (Intel Xeon).", "VASP, SCAN relaxation in a fixed cell for the elastic constants, 2 runs (2 atoms, 9×9×9 k-mesh, 3 steps): 99 s to 1.8 min each on 16 vCPUs.", "Together these used 57 vCPU-minutes."]}}